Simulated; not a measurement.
{"material": "amorphous In₄₃Sn₂₉Al₂₈ oxide", "family": "amorphous oxide semiconductors", "design": {"base": "In", "second": "Al", "second_percent": 28, "third": "Sn", "third_percent": 29, "fourth": null, "fourth_percent": 0}, "nominal_atomic_percent": {"Al": 10.59, "In": 16.26, "O": 62.19, "Sn": 10.96}, "method": "One cell of this glass, which learned potentials quenched from the melt and DFT then relaxed. One cell's values scatter about the glass's. Springs kept the hot anions from pairing. So fast a quench leaves more disorder than a real glass has, and the composition may really crystallise or unmix. VASP then calculated the cells in r²SCAN+rVV10 at one k-point, without spin. A cell counts as relaxed if no force is over 0.15 eV/Å. A learned potential proposes how the ions follow a strain or a field, and directions in which it slides are pinned. That can leave one cell's modulus a fifth too high. The moduli are Voigt's averages, an upper bound. Neighbours are counted within 1.32 times the cation's usual distance to its three nearest anions, and their means are over the cations. The mean bond length averages each kind of bond's median. The formation energy is from the elements' crystals and molecules, whose runs had their own cutoff and k-meshes, with no correction. The electrons' responses are plain r²SCAN's. The spectrum is of independent electrons on a finer mesh, with the empty bands raised by HSE06's shift. Tauc's line is fitted where α is 30,000 to 200,000 per cm, and no gap is given where it ends well below the cells' lowest transitions. The index is at 633 nm, from ε∞ in a finite field, with that spectrum's dispersion.", "check_against_measurements": {"summary": "Against measurements on dense films and bulk glasses of oxides and oxynitrides, this method's mean error, and its root-mean-square error in a change, were: density 1% low and 5% (45 cases); Young's modulus 18% low and 21% (29 cases); index 1% high and 3% (34 cases); dielectric constant κ 3% low and 37% (76 cases); Tauc gap 13% low and 23% (31 cases, and 1 with no value). Over amorphous materials of all sorts, they were 1% high and 2% for 50 bond lengths, and 1% high and 13% for 53 coordination numbers. No formation energy or thermal conductivity was compared.", "properties": {"density": {"bar": "met", "least_change_taken_as_resolved": "12%"}, "Young's modulus": {"bar": "missed, with an error in a change of 21% (23% among films), against a bar of 11% and 64% for predicting no change", "least_change_taken_as_resolved": "26%"}, "refractive index": {"bar": "missed, with an error in a change of 4.1% among films, against a bar of 3.5% and 19% for predicting no change", "least_change_taken_as_resolved": "7%"}, "dielectric constant κ": {"bar": "missed, with an error in a change of 37% (45% among films), against a bar of 15% and 90% for predicting no change", "least_change_taken_as_resolved": "57%"}, "mean bond length": {"bar": "missed, with an error in a change of 2.7% among films, against a bar of 2% and 22% for predicting no change", "least_change_taken_as_resolved": "4%"}, "mean coordination number": {"bar": "missed, with an error in a change of 13% (15% among films), against a bar of 10% and 69% for predicting no change", "least_change_taken_as_resolved": "17%"}}}, "atoms_in_the_cell": {"Al": 11, "In": 15, "O": 61, "Sn": 11}, "density_g_per_cm3": 5.837, "youngs_modulus_gpa": 114.974, "mean_coordination": 5.351, "mean_bond_length_angstrom": 2.04, "formation_energy_ev_per_atom": -2.172, "bulk_modulus_gpa": 100.97, "shear_modulus_gpa": 43.876, "failures": [], "structure_from_the_learned_potential": {"cubic_cell_side_angstrom": 10.622, "positions_angstrom": {"Al": [[5.531, 1.96, 8.746], [8.553, 1.183, 9.228], [1.81, 1.594, 3.633], [7.28, 1.474, 1.81], [8.549, 6.797, 3.92], [6.333, 5.222, 5.653], [9.8, 3.121, 2.193], [7.759, 3.673, 10.176], [9.613, 9.152, 9.084], [1.886, 5.1, 7.212], [2.467, 9.417, 2.181]], "In": [[9.148, 4.198, 7.251], [4.113, 7.7, 0.29], [6.429, 9.735, 9.088], [2.385, 4.343, 1.301], [0.646, 4.816, 4.029], [5.82, 9.163, 3.04], [10.51, 0.786, 6.401], [3.732, 6.155, 4.108], [0.47, 7.723, 5.452], [4.764, 4.728, 9.528], [7.529, 6.746, 9.704], [2.13, 2.18, 8.799], [3.746, 2.727, 5.923], [0.327, 7.345, 1.514], [9.27, 10.298, 3.773]], "O": [[7.944, 0.856, 5.128], [0.882, 3.03, 2.656], [6.497, 8.398, 0.141], [4.613, 4.89, 5.658], [0.737, 5.587, 0.633], [6.42, 3.515, 8.952], [9.121, 6.632, 5.763], [3.936, 8.685, 8.769], [2.473, 0.375, 10.032], [8.26, 8.254, 8.286], [1.973, 8.8, 6.598], [4.197, 9.501, 1.531], [5.638, 2.291, 4.923], [5.519, 6.673, 9.111], [2.147, 5.69, 2.915], [7.665, 8.431, 4.312], [5.491, 1.094, 2.134], [0.603, 8.557, 8.975], [2.14, 3.39, 7.0], [1.673, 0.662, 7.515], [4.798, 4.751, 2.866], [7.091, 5.716, 4.133], [3.255, 5.831, 8.012], [0.326, 5.088, 8.04], [1.523, 5.857, 5.64], [10.342, 6.842, 3.552], [7.08, 1.031, 8.139], [5.097, 7.265, 2.57], [9.668, 0.168, 8.207], [9.836, 2.794, 5.843], [9.713, 9.327, 5.748], [3.819, 2.804, 1.258], [3.025, 2.994, 3.932], [2.213, 8.682, 3.757], [7.612, 1.927, 0.127], [4.015, 2.864, 9.148], [8.0, 7.016, 2.145], [4.134, 7.719, 5.516], [2.8, 0.872, 5.054], [6.717, 5.049, 0.397], [1.328, 3.245, 10.319], [9.357, 7.704, 10.516], [6.946, 3.106, 2.776], [4.722, 1.329, 7.22], [7.461, 10.252, 2.301], [9.191, 3.876, 0.76], [9.316, 4.231, 3.549], [9.274, 2.812, 8.954], [8.491, 10.172, 10.166], [5.274, 0.614, 9.937], [5.09, 10.131, 4.682], [10.015, 9.205, 2.142], [8.581, 5.114, 9.141], [2.379, 0.551, 2.269], [2.06, 8.294, 0.926], [0.351, 0.76, 4.345], [7.436, 3.931, 6.093], [3.749, 5.689, 0.386], [6.471, 6.662, 6.667], [8.933, 1.656, 2.677], [6.277, 9.362, 6.974]], "Sn": [[4.579, 7.191, 7.398], [10.456, 4.484, 9.913], [3.203, 9.591, 5.228], [2.127, 9.623, 8.549], [3.909, 0.841, 0.769], [8.155, 2.829, 4.523], [8.299, 8.86, 1.132], [6.179, 0.608, 6.065], [7.895, 8.184, 6.326], [4.874, 2.781, 3.068], [6.41, 5.695, 2.234]]}}, "structure_relaxed_by_dft": {"cubic_cell_side_angstrom": 10.696, "positions_angstrom": {"Al": [[5.542, 1.974, 8.788], [8.52, 1.118, 9.251], [1.794, 1.623, 3.632], [7.306, 1.466, 1.877], [8.648, 6.995, 3.805], [6.572, 5.344, 5.58], [9.952, 3.045, 2.186], [7.874, 3.613, 10.335], [9.653, 9.221, 9.089], [1.771, 5.131, 7.209], [2.58, 9.487, 2.312]], "In": [[9.133, 3.995, 7.428], [4.11, 7.813, 0.3], [6.099, 9.786, 9.09], [2.408, 4.413, 1.307], [0.617, 4.995, 3.938], [5.871, 9.27, 3.168], [10.679, 0.706, 6.422], [3.777, 6.264, 4.146], [0.531, 7.842, 5.342], [4.927, 4.621, 9.899], [7.579, 6.801, 9.5], [2.142, 2.258, 8.913], [3.59, 2.437, 6.077], [0.268, 7.583, 1.276], [9.342, 10.402, 3.694]], "O": [[7.892, 0.832, 5.026], [0.978, 3.047, 2.581], [6.424, 8.335, 10.656], [4.802, 5.21, 5.816], [0.796, 5.746, 0.589], [6.509, 3.455, 9.138], [9.281, 6.826, 5.565], [4.012, 8.804, 9.008], [2.553, 0.493, 10.16], [8.632, 8.101, 8.157], [1.919, 8.911, 6.765], [4.284, 9.597, 1.613], [5.512, 2.336, 5.176], [5.58, 6.43, 8.991], [2.25, 5.695, 2.95], [7.737, 8.599, 4.281], [5.482, 1.147, 2.251], [0.628, 8.846, 9.414], [2.08, 3.41, 7.018], [1.681, 0.695, 7.674], [4.947, 4.794, 3.101], [7.301, 5.787, 4.041], [3.027, 5.976, 8.059], [0.226, 5.032, 8.068], [1.483, 5.926, 5.624], [10.422, 6.943, 3.336], [7.061, 1.112, 8.135], [5.108, 7.362, 2.708], [9.673, 0.131, 8.195], [9.825, 2.638, 6.016], [9.866, 9.467, 5.658], [3.94, 2.928, 1.253], [3.059, 2.936, 4.026], [2.24, 8.771, 3.901], [7.695, 1.881, 0.203], [4.059, 2.985, 8.986], [7.932, 7.211, 2.095], [4.147, 7.79, 5.624], [2.644, 0.774, 5.146], [6.767, 4.982, 0.499], [1.365, 3.384, 10.382], [9.31, 7.752, 10.516], [7.006, 2.987, 2.981], [4.664, 1.05, 7.367], [7.409, 10.321, 2.211], [9.335, 3.89, 0.798], [9.496, 4.111, 3.585], [9.301, 2.738, 9.115], [8.333, 10.147, 10.049], [5.326, 0.727, 10.088], [5.085, 10.227, 4.8], [9.948, 9.344, 1.988], [8.622, 5.074, 9.278], [2.438, 0.552, 2.333], [2.147, 8.371, 1.065], [0.287, 0.885, 4.304], [7.555, 3.986, 6.062], [3.907, 5.783, 0.533], [6.698, 6.77, 6.617], [9.016, 1.616, 2.628], [6.516, 9.471, 7.024]], "Sn": [[4.65, 6.742, 7.259], [10.533, 4.607, 10.015], [3.244, 9.627, 5.433], [2.191, 9.734, 8.728], [3.959, 0.901, 0.865], [8.331, 2.784, 4.581], [8.2, 8.945, 1.0], [6.24, 0.626, 6.156], [8.061, 8.308, 6.288], [4.928, 2.822, 3.231], [6.4, 5.838, 2.231]]}}, "run_times": ["melt and quench on the learned potential PET-MAD-S 1.6 (with VASP's single points, to correct its pressure), 6 runs (98 to 103 atoms): 2,499 to 4,678 s each on 16 vCPUs (AMD EPYC, Intel Xeon).", "r²SCAN+rVV10 relaxation in VASP, 6 runs (98 to 103 atoms): 428 to 1,767 s each on 16 vCPUs (AMD EPYC, Intel Xeon).", "r²SCAN response to a field in VASP, 4 runs (98 to 103 atoms): 1,107 to 2,521 s each on 16 vCPUs (AMD EPYC, Intel Xeon).", "r²SCAN+rVV10 force constants in VASP, 4 runs (98 to 103 atoms): 603 to 857 s each on 16 vCPUs (AMD EPYC, Intel Xeon).", "r²SCAN+rVV10 elastic constants in VASP, 6 runs (98 to 103 atoms): 1,059 to 1,905 s each on 16 vCPUs (AMD EPYC, Intel Xeon).", "HSE06 levels in VASP, 4 runs (98 to 103 atoms): 210 to 343 s each on 16 vCPUs (AMD EPYC, Intel Xeon).", "r²SCAN optical spectrum in VASP, 4 runs (98 to 103 atoms): 974 to 1,463 s each on 16 vCPUs (AMD EPYC)."]}